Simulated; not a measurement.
{"formula": "Mn", "space_group": "Cmcm", "property": "orbital make-up of the electronic states", "method": {"name": "r²SCAN, with Löwdin's projections of the states", "program": "our DFT code", "known_error": "In our tests on 61 crystals, our DFT code and VASP agreed within 0.05 eV on a centre and 1 point on a share nine times in ten, but another choice of orbitals often changes a share by 10 to 60% of itself, and typically moves a centre by 0.1 eV, or by 0.3 for an early metal's d and 0.7 for a metal's p."}, "notes": ["Our DFT code projects the states on free atoms' orbitals, made orthogonal by Löwdin's method, and our own script averages over energy, so counts and shares are approximate.", "A shell's centre is the mean energy of the middle 80% of its filled states, over all its element's atoms, and its marks are the means around their 10% and 90% points. Its count includes its share of the bonds, so a formally empty shell has one too.", "Energies are from the Fermi level, and states are counted down to −12 eV. A shell may have gaps between its marks, so its centre is a mean and needn't be a level. Weight in a distant band can pull a mark far out, and the centre too.", "Densities of states are of both spins, and are converged to about 5%, except beside narrow peaks and in dips. Those at the Fermi level are averaged over about 0.1 eV, so beside a steep edge they take in its tail.", "The rest of the states lies in shells that aren't named, such as most elements' outer s, or in no orbital, as between the atoms. Most metals' empty p shells aren't projected on, so their neighbours' counts and shares take in part of that weight.", "The remaining notes are on the crystal's structure and ground state.", "r²SCAN can give a metal moments that are too large, or that the real one lacks, and can choose the wrong order.", "r²SCAN's large moments on Mn made several metals' volumes over 5% too large in our tests."], "structure": {"cell": {"a": 2.822, "b": 4.683, "c": 4.443}, "sites": [["Mn", "4c", 0, 0.1907, 0.25]], "relaxed_in": "r²SCAN", "starting_structure": "a calculated one from the Alexandria database"}, "values": {"filled_shells": {"Mn 3d": {"electrons_per_atom": 5.6, "centre_eV": -3.36, "lower_mark_eV": -4.5, "upper_mark_eV": -1.3}}, "states_at_the_fermi_level_per_eV_per_atom": 0.72, "mean_states_per_eV_per_atom_in_ranges_from_the_fermi_level": {"−1.5 to 0 eV": 0.67, "−0.3 to 0 eV": 0.88, "0 to 0.3 eV": 0.47, "0 to 1.5 eV": 1.19}, "shares_at_the_fermi_level_percent": {"Mn 3d": 72, "the rest": 28}, "states_at_the_fermi_level_per_eV_per_atom_of_its_element": {"Mn 3d": 0.52}}, "ground_state": {"method": "r²SCAN", "program": "our DFT code", "energy_above_hull_meV_per_atom": 0, "magnetic_order": "antiferromagnetic"}, "notes_on_the_results": {"notes": ["Within 1.5 eV of the Fermi level the density of states, per eV and atom and averaged over about 0.1 eV, is highest (2.11) at +0.85 eV. Within 1.5 eV of the Fermi level it is lowest (0.38) at the lower end of that range.", "The remaining notes are on the crystal's structure and ground state.", "The crystal's relaxation began in space group P6_3/mmc with 2 atoms in the primitive cell, and didn't keep that symmetry."]}, "run_times": {"this_property": ["Our DFT code, r²SCAN single point with density of states (4 atoms, 832 k-points, 4,830-point k-mesh for the density of states, spin-polarised): 15 s on 16 vCPUs (AMD EPYC)."]}}